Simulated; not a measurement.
{"formula": "Ca3SiO5", "space_group": "R3m", "property": "refractive index and optical absorption", "method": {"name": "r²SCAN by independent particles, moved to HSE06's gap, without excitons, local fields, phonons or spin–orbit coupling", "program": "dft", "known_error": "In our tests on 54 crystals with direct gaps over 1.2 eV, it missed the refractive index measured below the gap by 3% on average, while Abbe numbers were about a quarter too high, and absorption near the edge was often only half the measured."}, "notes": ["The remaining notes are on the crystal's structure and ground state.", "A crystal with this formula and space group has been made, but this one began from another, predicted structure, and needn't have the same arrangement of atoms.", "The gap in r²SCAN is typically 20 to 30% too narrow, by our tests."], "values": {"refractive_index_at_long_wavelengths": 1.71, "electronic_permittivity": 2.92, "refractive_index_at_589_nm": 1.73, "birefringence_at_long_wavelengths": 0.004, "birefringence_at_589_nm": 0.004, "abbe_number": 49, "onset_of_direct_absorption_at_1_per_μm_eV": 5.07, "onset_above_band_gap_eV": 0.19, "onset_of_direct_absorption_at_10_per_μm_eV": 6.56, "direct_absorption_at_589_nm_per_μm": 0, "efficiency_of_an_ideal_solar_cell_0.5_μm_thick_by_direct_absorption_percent": 0.0}, "measured": ["Measured: refractive index 1.718 (hatrurite, at 589 nm, along c).", "Measured: size of the birefringence 0.006 (hatrurite, at 589 nm, approximate value, natural mineral)."], "structure": {"cell": {"a": 7.098, "c": 25.669}, "sites": [["Ca", "9b", 0.1509, 0.8491, 0], ["Ca", "9b", 0.1728, 0.8272, 0.7697], ["Ca", "9b", 0.1739, 0.8261, 0.5475], ["Si", "3a", 0, 0, 0.2243], ["Si", "3a", 0, 0, 0.44], ["Si", "3a", 0, 0, 0.6598], ["O", "3a", 0, 0, 0.0568], ["O", "3a", 0, 0, 0.2891], ["O", "3a", 0, 0, 0.5028], ["O", "3a", 0, 0, 0.5968], ["O", "3a", 0, 0, 0.8099], ["O", "3a", 0, 0, 0.938], ["O", "9b", 0.1249, 0.8751, 0.6805], ["O", "9b", 0.2081, 0.7919, 0.0865], ["O", "9b", 0.2084, 0.7916, 0.8685]], "relaxed_in": "r²SCAN", "starting_structure": "a calculated one from the Materials Project"}, "ground_state": {"method": "r²SCAN", "program": "dft", "energy_above_hull_meV_per_atom": 64, "magnetic_order": "none"}, "notes_on_the_results": {"notes": ["Every transition is moved up by 1.04 eV, which makes the least direct gap 4.88 eV, as in HSE06. That is also its band gap.", "The transition across r²SCAN's least direct gap, at Γ, is weak: its Kane energy 2|p|²/m is 0.59 eV, as a mean over polarisations (0.89 across c and 0.00 along c). That is summed over the 2 transitions within about 0.03 eV of the lowest. The first transition at that point whose mean Kane energy is 1 eV or more lies 2.23 eV higher.", "Some polarisation reaches 1 per μm at 5.00 eV, and at 5.09 eV all of them do, a spread of 0.09 eV. By axis, it is first reached at 5.00 eV across c and 5.09 eV along c.", "Up to 12 eV, the mean ε₂, smoothed, has peaks of 1.1 at 6.7 eV and 4.3 at 10.6 eV.", "The onsets share the error of HSE06's gap. In our tests on crystals other than halides to which it gave 4 to 6 eV, HSE06 missed 14 measured band gaps by 0.4 eV on average, nearly always too narrow, and 28 edges of absorption by as much, either way.", "The remaining notes are on the crystal's structure and ground state.", "Another structure of this formula, one from the Materials Project in space group P-1, lies 49 meV per atom below the crystal."]}, "run_times": {"this_property": ["HSE06 single point with band energies (27 atoms, 16 k-points, bands at 2 k-points): 45 s on 16 vCPUs (AMD EPYC).", "r²SCAN single point with independent-particle optics, 2 runs (27 atoms, 4×4×4 k-mesh): 36 s (1 k-point for the optics, 92 empty bands) and 15 min (126 empty bands) on 4 vCPUs (AMD EPYC).", "Together these used 74 vCPU-minutes."]}}